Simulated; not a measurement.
{"formula": "Mg4P6N12Se", "space_group": "I-43m", "property": "electric field gradients and quadrupole couplings", "method": {"name": "r²SCAN", "program": "dft", "known_error": "In our tests on 74 crystals, 83 quadrupole couplings of various elements lay typically 10% from the measured ones, and within 25% four times in five, though small ones can be far off."}, "notes": ["The gradients are for atoms at rest. Vzz is the tensor's principal value of largest size. A coupling is the size of eQVzz/h, for the isotope's tabulated quadrupole moment Q (Stone, IAEA, INDC(NDS)-0833, 2021).", "The remaining notes are on the crystal's structure and ground state.", "The gap in r²SCAN is typically 20 to 30% too narrow, by our tests."], "values": {"sites": {"Mg": {"Vzz_1e21_V_per_m2": -0.076, "asymmetry": 0.0, "isotope": "25Mg", "quadrupole_coupling_size_MHz": 0.368, "highest_NQR_line_MHz": 0.11}, "P": {"Vzz_1e21_V_per_m2": -0.87, "asymmetry": 0.0}, "N": {"Vzz_1e21_V_per_m2": 5.71, "asymmetry": 0.61, "Vzz_axis": "along ⟨110⟩", "isotope": "14N", "quadrupole_coupling_size_MHz": 2.82, "highest_NQR_line_MHz": 2.55}, "Se": {"Vzz_1e21_V_per_m2": 0.0}}}, "structure": {"cell": {"a": 8.331}, "sites": [["Mg", "8c", 0.177, 0.177, 0.177], ["P", "12d", 0.25, 0.5, 0], ["N", "24g", 0.1436, 0.1436, 0.4202], ["Se", "2a", 0, 0, 0]], "relaxed_in": "r²SCAN", "starting_structure": "a guess, made by putting other elements into another crystal's structure, and relaxing or resizing it with learned potentials"}, "ground_state": {"method": "r²SCAN", "program": "dft", "energy_above_hull_meV_per_atom": 0, "magnetic_order": "none"}, "notes_on_the_results": {"notes": ["By Löwdin's projections, N's p orbital along the axis of Vzz holds 1.31 electrons, and the two across it 1.68 each on average. These counts move charge from anions to cations, so they compare only between sites with like neighbours, and to about 0.03 electron. In our tests such counts followed large changes of a gradient, but not always those of about 10%."]}, "run_times": {"this_property": ["r²SCAN single point with electric field gradients (23 atoms, 5×5×5 k-mesh): 13 s on 4 vCPUs (AMD EPYC).", "r²SCAN single point (23 atoms, 5×5×5 k-mesh): 10 s on 4 vCPUs (AMD EPYC).", "Together these used 92 vCPU-seconds."]}}